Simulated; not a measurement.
{"formula": "(ClF2)(BF4)", "space_group": "P2_1/c", "property": "effective masses", "method": {"name": "r²SCAN+rVV10 without spin–orbit coupling or phonons, as the bare bands' conductivity masses, averaged over each edge's carriers at 300 K", "program": "The DFT code and BoltzTraP2 26.3.1"}, "notes": ["A carrier's mass is the harmonic mean over directions.", "The distance to the next band is the least at one k-point, among the states within 0.1 eV of the edge.", "A density-of-states mass gives the effective density of states at 300 K, and can lie under the conductivity mass where a band isn't parabolic.", "Values are capped at 50 mₑ. A heavier mass is only rough, and the interpolation's noise can make it far too light.", "Coordinates of k are in the reciprocal axes of the conventional cell.", "The remaining notes are on the crystal's structure and ground state.", "In a crystal of molecules, the gap in r²SCAN+rVV10 was typically 35 to 45% narrower than by G₀W₀ in our tests."], "structure": {"cell": {"a": 5.5, "b": 8.71, "c": 9.557, "beta": 115.67}, "sites": [["B", "4e", 0.0678, 0.002, 0.3183], ["Cl", "4e", 0.3302, 0.7228, 0.1131], ["F", "4e", 0.0833, 0.6562, 0.8635], ["F", "4e", 0.1375, 0.0149, 0.1977], ["F", "4e", 0.2107, 0.545, 0.2336], ["F", "4e", 0.2232, 0.0902, 0.4451], ["F", "4e", 0.4319, 0.6458, 0.5352], ["F", "4e", 0.4801, 0.2265, 0.7138]], "relaxed_in": "r²SCAN+rVV10", "starting_structure": "a calculated one from the Materials Project"}, "values": {"electron_mass_mₑ": 9.3, "electron_masses_by_direction_mₑ": {"along b": 5.3, "at 6° from a": 9.3, "at 6° from the normal to the ab plane": 36}, "electron_density_of_states_mass_mₑ": 19, "effective_density_of_conduction_states_at_300_K_per_cm3": 2e+21, "conduction_bottom_at": "zone-boundary point k = (0.5, 0, 0)", "distance_to_the_next_conduction_band_eV": 0.0, "hole_mass_mₑ": 39, "hole_masses_by_direction_mₑ": {"at 6° from c": 28, "at 6° from the normal to the bc plane": 46, "along b": "over 50"}, "hole_density_of_states_mass_mₑ": 25, "effective_density_of_valence_states_at_300_K_per_cm3": 3.1e+21, "valence_top_at": "near k = (0.17, 0.01, −0.03)", "distance_to_the_next_valence_band_eV": 0.0}, "ground_state": {"method": "r²SCAN+rVV10", "program": "dft", "energy_above_hull_meV_per_atom": 0, "magnetic_order": "none"}, "notes_on_the_results": {"notes": ["Holes, whose edge lies at a point near k = (0.17, 0.01, −0.03): 27.7 mₑ at 6° from c, 45.8 at 6° from the normal to the bc plane and 51 along b, with a harmonic mean of 38.7. Their density-of-states mass, with all bands and valleys, is 24.7 mₑ. At the edge's own wavevector, the next band lies 0.05 eV lower. Among the states within 0.1 eV of the edge, that vertical distance falls to zero."], "on_the_method": {"known_error": "We have no test on crystals of molecules or on bands as narrow as its electrons' and holes', whose masses depend strongly on the functional, and whose real carriers often hop as small polarons."}}, "run_times": {"this_property": ["r²SCAN+rVV10 single point with band energies, 6 runs (32 atoms, 24 k-points): from 8 s (bands at 2 k-points) to 51 s (bands at 290 k-points) on 16 vCPUs (AMD EPYC), summing to 2.8 min.", "BoltzTraP2, band interpolation and Boltzmann transport (32 atoms, 10 bands, 531 irreducible k-points): 6 s on 4 vCPUs (Intel Xeon).", "Together these used 46 vCPU-minutes."]}}